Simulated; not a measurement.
{"formula": "BeInF3", "space_group": "Pnma", "property": "band gap", "method": {"name": "HSE06, without phonons or spin–orbit coupling, but for the values that name the coupling", "program": "dft", "known_error": "In our tests on 31 oxides and halides of Zn, Cd, Ga, In, Ge, Sn or Sb, HSE06's gap was nearly always narrower than the measured one, by 0.55 eV on average."}, "notes": ["Coordinates of k are in the reciprocal axes of the conventional cell."], "values": {"band_gap_eV": 3.05, "gap_type": "indirect", "valence_top_at": "Γ", "conduction_bottom_at": "zone-boundary point k = (0.5, 0, 0.5)", "least_direct_gap_eV": 3.13, "least_direct_gap_at": "Γ", "band_gap_with_spin_orbit_eV": 3.03}, "structure": {"cell": {"a": 4.67, "b": 11.268, "c": 5.527}, "sites": [["Be", "4c", 0.0487, 0.25, 0.4164], ["In", "4a", 0, 0, 0], ["F", "4c", 0.3782, 0.25, 0.3358], ["F", "8d", 0.0123, 0.634, 0.4553]], "relaxed_in": "r²SCAN", "starting_structure": "a calculated one from the Alexandria database"}, "ground_state": {"method": "r²SCAN", "program": "dft", "energy_above_hull_meV_per_atom": 72, "band_gap_eV": 2.62, "magnetic_order": "none"}, "notes_on_the_results": {"notes": ["The gap with spin–orbit coupling is HSE06's, less the 0.02 eV that the coupling takes from the gap in r²SCAN on this structure."]}, "run_times": {"this_property": ["HSE06 single point with band energies (20 atoms, 40 k-points, bands at 3 k-points): 34 s on 16 vCPUs (Intel Xeon).", "r²SCAN+SOC single point with band energies (20 atoms, 40 k-points, with a search for the band edges over many further k-points): 12 s on 16 vCPUs (Intel Xeon).", "Together these used 12 vCPU-minutes.", "Of these, the runs added for a study of the band edges with spin–orbit coupling (methods run: r²SCAN+SOC) used 3.2 vCPU-minutes.", "A calculation may also rest on runs that weren't added for it."]}}